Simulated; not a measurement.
{"formula": "BaZnF4", "space_group": "Cmc2_1", "property": "elastic stiffness", "method": {"name": "r²SCAN, from the stresses under strains of about 1% with the atoms relaxed, at 0 K", "program": "dft", "known_error": "In our tests of r²SCAN on semiconductors and insulators without moments, the bulk modulus was typically 6% from the measured one (167 crystals), and the shear modulus 4%, mostly too high (57)."}, "notes": ["The constants are the independent ones, in Voigt's notation, with x along a and y in the plane of a and b.", "The first three moduli are a polycrystal's, as Hill's means of Reuss's and Voigt's bounds, and they give the sound speeds and the Debye temperature. The hydrostatic bulk modulus is a single crystal's, in the limit of zero pressure. The minimum conductivity is Cahill's estimate of what vibrations alone would carry in the same solid fully disordered, at high temperature, and isn't the crystal's.", "An elastically stable crystal can still have unstable vibrations.", "The remaining notes are on the crystal's structure and ground state.", "The gap of a halide in r²SCAN is typically 25 to 35% too narrow, by our tests."], "structure": {"cell": {"a": 4.212, "b": 14.497, "c": 5.823}, "sites": [["Ba", "4a", 0, 0.1463, 0], ["Zn", "4a", 0, 0.4122, 0.0375], ["F", "4a", 0, 0.0777, 0.5483], ["F", "4a", 0, 0.3012, 0.2394], ["F", "4a", 0, 0.3312, 0.767], ["F", "4a", 0, 0.4718, 0.3615]], "relaxed_in": "r²SCAN", "starting_structure": "a measured one from the Crystallography Open Database"}, "values": {"bulk_modulus_GPa": 61.8, "shear_modulus_GPa": 27.4, "young_modulus_GPa": 71.5, "poisson_ratio": 0.31, "elastically_stable": true, "elastic_constants_GPa": {"C11": 139, "C12": 44.5, "C13": 67.0, "C22": 76.7, "C23": 35.1, "C33": 85.0, "C44": 19.9, "C55": 44.0, "C66": 29.5}, "density_g_per_cm3": 5.21, "hydrostatic_bulk_modulus_GPa": 57.7, "bulk_modulus_bounds_GPa": [57.7, 66.0], "shear_modulus_bounds_GPa": [25.8, 28.9], "universal_anisotropy_index": 0.75, "bulk_over_shear_modulus": 2.26, "young_moduli_along_x_y_z_GPa": [81.3, 58.9, 49.7], "linear_compressibilities_along_x_y_z_per_TPa": [0.65, 9.26, 7.43], "longitudinal_sound_speed_km_per_s": 4.35, "transverse_sound_speed_km_per_s": 2.29, "mean_sound_speed_km_per_s": 2.56, "debye_temperature_K": 311, "minimum_lattice_thermal_conductivity_W_per_m_K": 0.82}, "ground_state": {"method": "r²SCAN", "program": "dft", "energy_above_hull_meV_per_atom": 2, "magnetic_order": "none"}, "run_times": {"this_property": ["r²SCAN relaxation in a fixed cell for the elastic constants, 7 runs (12 atoms, 135 k-points): from 9 s (3 steps) to 18 s (5 steps) on 16 vCPUs (AMD EPYC), summing to 96 s."]}}